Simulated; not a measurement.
{"formula": "BaSr2PtO6", "space_group": "P2_1/c", "property": "phonon spectrum", "method": {"name": "harmonic phonons by finite displacements in r²SCAN", "program": "Our DFT code for the forces and phonopy 4.13 for the interpolation, with our own scripts for the force constants and sums", "known_error": "In our tests of r²SCAN, 11 of 136 crystals with a measured structure had an imaginary mode, and in 7 crystals whose lowest mode was at 20i to 73i cm⁻¹, VASP's lay within 9 cm⁻¹ of it."}, "notes": ["The force constants are from frozen waves at 8 distinct wavevectors, on a superlattice that is at least 11 Å across.", "The electrons are smeared by 0.15 eV, which weakens any anomaly that comes from the Fermi surface.", "The zone's boundary is listed only where a wave doubles the cell.", "The k-points can move a metal's low modes far: in our tests a denser mesh raised one by half in one metal, and made a large imaginary one real in another.", "The spectrum is that of this magnetic state, and weak moments that the real metal lacks could hide an instability.", "The dispersion's lines are in the reciprocal axes of the conventional cell, and run from Γ up to the wave that doubles the primitive cell. A point with * is interpolated, which is least sure for the lowest branches, and can make a real mode imaginary.", "A negative frequency is an imaginary one.", "Wavevectors q are in the reciprocal axes of the conventional cell.", "The values leave out spin–orbit coupling.", "The remaining notes are on the crystal's structure and ground state.", "Without a U, r²SCAN can turn an insulating oxide or halide with moments into a metal.", "The magnetic orders were compared without spin–orbit coupling, which is strong on Pt, and can change which is lowest.", "r²SCAN can give a metal moments that are too large, or that the real one lacks, and can choose the wrong order."], "caution": "Some of these results are doubtful; see the notes after them.", "structure": {"cell": {"a": 5.852, "b": 6.317, "c": 10.254, "beta": 124.08}, "sites": [["Ba", "2a", 0, 0, 0], ["Sr", "4e", 0.2206, 0.0502, 0.7352], ["Pt", "2d", 0.5, 0, 0.5], ["O", "4e", 0.1855, 0.1632, 0.4631], ["O", "4e", 0.2622, 0.7488, 0.414], ["O", "4e", 0.4046, 0.0779, 0.2895]], "relaxed_in": "r²SCAN", "starting_structure": "a calculated one from the Alexandria database"}, "values": {"has_imaginary_modes": true, "most_imaginary_frequency_cm-1": -81, "most_imaginary_at": "q = (1/2, 0, 0)", "highest_frequency_cm-1": 654, "optical_frequencies_at_gamma_cm-1": [45, 59, 66, 71, 74, 90, 93, 96, 105, 110, 114, 125, 127, 130, 130, 131, 148, 149, 150, 157, 168, 173, 184, 190, 191, 224, 232, 249, 271, 283, 298, 307, 320, 334, 340, 343, 348, 352, 369, 380, 382, 385, 391, 396, 402, 407, 479, 484, 522, 525, 525, 533, 563, 568, 577, 591, 654], "frequencies_at_zone_boundary_cm-1": {"q = (1/2, 0, 0)": [-81, -30, -16, 54, 69, 73, 77, 83, 88, 90, 97, 102, 106, 121, 122, 126, 127, 135, 143, 146, 147, 150, 158, 160, 162, 162, 171, 185, 227, 230, 262, 279, 300, 301, 306, 317, 339, 340, 352, 352, 353, 363, 378, 378, 381, 382, 399, 420, 422, 434, 457, 475, 543, 547, 553, 557, 561, 565, 647, 654], "q = (0, 1/2, 1/2)": [-52, -52, 63, 63, 65, 65, 68, 68, 84, 84, 106, 106, 117, 117, 131, 131, 131, 131, 144, 144, 144, 144, 158, 158, 159, 159, 188, 188, 218, 218, 262, 262, 302, 302, 325, 325, 335, 335, 345, 345, 368, 368, 373, 373, 379, 379, 407, 407, 411, 411, 467, 467, 539, 539, 568, 568, 574, 574, 644, 644], "q = (1/2, 1/2, 0)": [-45, -45, 52, 52, 67, 67, 81, 81, 86, 86, 90, 90, 100, 100, 122, 122, 128, 128, 142, 142, 150, 150, 157, 157, 169, 169, 185, 185, 224, 224, 270, 270, 301, 301, 314, 314, 347, 347, 348, 348, 356, 356, 373, 373, 388, 388, 405, 405, 465, 465, 505, 505, 538, 538, 556, 556, 583, 583, 598, 598], "q = (0, 1/2, 0)": [15, 15, 53, 53, 68, 68, 77, 77, 90, 90, 101, 101, 116, 116, 123, 123, 128, 128, 135, 135, 144, 144, 160, 160, 168, 168, 188, 188, 217, 217, 262, 262, 297, 297, 322, 322, 336, 336, 348, 348, 359, 359, 372, 372, 383, 383, 400, 400, 448, 448, 482, 482, 535, 535, 548, 548, 579, 579, 639, 639], "q = (1/2, 0, 1/2)": [30, 30, 45, 45, 61, 61, 72, 72, 85, 85, 98, 98, 112, 112, 116, 116, 134, 134, 143, 143, 150, 150, 156, 156, 166, 166, 179, 179, 226, 226, 276, 276, 296, 296, 303, 303, 343, 343, 351, 351, 363, 363, 375, 375, 389, 389, 403, 403, 445, 445, 485, 485, 534, 534, 550, 550, 560, 560, 647, 647], "q = (0, 0, 1/2)": [35, 35, 40, 40, 45, 45, 72, 72, 84, 84, 104, 104, 116, 116, 118, 118, 130, 130, 140, 140, 143, 143, 170, 170, 175, 175, 189, 189, 226, 226, 262, 262, 297, 297, 314, 314, 337, 337, 349, 349, 367, 367, 373, 373, 386, 386, 405, 405, 429, 429, 495, 495, 528, 528, 546, 546, 567, 567, 642, 642], "q = (1/2, 1/2, 1/2)": [44, 44, 54, 54, 60, 60, 79, 79, 87, 87, 100, 100, 101, 101, 111, 111, 119, 119, 136, 136, 148, 148, 160, 160, 177, 177, 182, 182, 226, 226, 267, 267, 299, 299, 316, 316, 345, 345, 349, 349, 358, 358, 378, 378, 381, 381, 414, 414, 481, 481, 519, 519, 531, 531, 543, 543, 584, 584, 590, 590]}, "dispersion_cm-1": {"(ζ, 0, 0)": {"ζ = 0": [0, 0, 0, 45, 59, 66, 71, 74, 89, 93, 96, 105, 110, 114, 125, 127, 130, 131, 131, 148, 149, 150, 157, 168, 173, 184, 190, 191, 224, 232, 249, 271, 283, 298, 307, 320, 334, 340, 343, 348, 351, 369, 380, 382, 385, 391, 396, 402, 407, 479, 484, 522, 525, 525, 533, 563, 568, 577, 591, 654], "ζ = 1/4*": [-27, 21, 28, 46, 60, 65, 78, 78, 85, 91, 95, 101, 104, 112, 120, 123, 126, 136, 142, 143, 143, 152, 154, 167, 169, 176, 180, 188, 226, 227, 267, 271, 290, 306, 306, 312, 337, 340, 349, 353, 360, 366, 376, 381, 381, 391, 396, 406, 425, 448, 474, 489, 531, 541, 543, 550, 565, 571, 629, 654], "ζ = 1/2": [-81, -30, -16, 54, 69, 73, 77, 83, 88, 90, 97, 102, 106, 121, 122, 126, 127, 135, 143, 146, 147, 150, 158, 160, 162, 162, 171, 185, 227, 230, 262, 279, 300, 301, 306, 317, 339, 340, 352, 352, 353, 363, 378, 378, 381, 382, 399, 420, 422, 434, 457, 475, 543, 547, 553, 557, 561, 565, 647, 654]}, "(0, ζ, 0)": {"ζ = 0": [0, 0, 0, 45, 59, 66, 71, 74, 89, 93, 96, 105, 110, 114, 125, 127, 130, 131, 131, 148, 149, 150, 157, 168, 173, 184, 190, 191, 224, 232, 249, 271, 283, 298, 307, 320, 334, 340, 343, 348, 351, 369, 380, 382, 385, 391, 396, 402, 407, 479, 484, 522, 525, 525, 533, 563, 568, 577, 591, 654], "ζ = 1/4*": [-1, 30, 41, 55, 57, 62, 71, 80, 87, 97, 102, 102, 114, 118, 120, 121, 123, 130, 138, 139, 147, 153, 156, 162, 170, 171, 192, 192, 220, 224, 255, 269, 289, 300, 313, 321, 334, 341, 342, 349, 355, 365, 375, 377, 383, 394, 396, 403, 418, 469, 475, 507, 528, 529, 550, 558, 561, 579, 616, 651], "ζ = 3/8*": [-14, 33, 43, 60, 61, 68, 71, 84, 92, 94, 102, 102, 107, 117, 118, 122, 125, 133, 136, 137, 142, 150, 156, 163, 167, 168, 189, 191, 218, 220, 259, 266, 294, 300, 318, 323, 334, 340, 344, 349, 358, 361, 372, 374, 382, 388, 397, 402, 434, 459, 476, 494, 532, 534, 547, 555, 570, 581, 629, 646], "ζ = 1/2": [15, 15, 53, 53, 68, 68, 77, 77, 90, 90, 101, 101, 116, 116, 123, 123, 128, 128, 135, 135, 144, 144, 160, 160, 168, 168, 188, 188, 217, 217, 262, 262, 297, 297, 322, 322, 336, 336, 348, 348, 359, 359, 372, 372, 383, 383, 400, 400, 448, 448, 482, 482, 535, 535, 548, 548, 579, 579, 639, 639]}, "(0, 0, ζ)": {"ζ = 0": [0, 0, 0, 45, 59, 66, 71, 74, 89, 93, 96, 105, 110, 114, 125, 127, 130, 131, 131, 148, 149, 150, 157, 168, 173, 184, 190, 191, 224, 232, 249, 271, 283, 298, 307, 320, 334, 340, 343, 348, 351, 369, 380, 382, 385, 391, 396, 402, 407, 479, 484, 522, 525, 525, 533, 563, 568, 577, 591, 654], "ζ = 1/4*": [21, 23, 31, 39, 52, 63, 68, 72, 83, 95, 99, 102, 116, 116, 123, 123, 130, 130, 134, 140, 145, 149, 165, 170, 173, 181, 190, 190, 224, 230, 253, 268, 289, 299, 309, 320, 334, 339, 345, 349, 356, 370, 377, 381, 384, 389, 404, 404, 407, 464, 480, 515, 526, 534, 540, 547, 567, 569, 619, 652], "ζ = 1/2": [35, 35, 40, 40, 45, 45, 72, 72, 84, 84, 104, 104, 116, 116, 118, 118, 130, 130, 140, 140, 143, 143, 170, 170, 175, 175, 189, 189, 226, 226, 262, 262, 297, 297, 314, 314, 337, 337, 349, 349, 367, 367, 373, 373, 386, 386, 405, 405, 429, 429, 495, 495, 528, 528, 546, 546, 567, 567, 642, 642]}}, "density_of_states": {"bin_width_cm-1": 40, "percent_of_modes": [2, 8, 12, 14, 8, 3, 3, 6, 9, 10, 4, 3, 2, 7, 3, 2, 1], "percent_imaginary": 1.7}, "mean_frequency_cm-1": null, "zero_point_energy_meV_per_atom": null, "vibrational_entropy_J_per_K_mol_atoms": null, "isochoric_heat_capacity_J_per_K_mol_atoms": null}, "ground_state": {"method": "r²SCAN", "program": "our DFT code", "energy_above_hull_meV_per_atom": 110, "magnetic_order": "ferromagnetic"}, "notes_on_the_results": {"notes": ["The imaginary modes weren't calculated again with more k-points, although too few can make one where the bands are steep.", "There are imaginary modes at 3 of the 8 wavevectors that were calculated. The lowest calculated mode is 81i cm⁻¹ at q = (1/2, 0, 0). It has 43% of its kinetic energy on O, 38% on Ba and 19% on Sr. O moves furthest. So in r²SCAN the crystal would distort at 0 K, but that functional can invent such a mode in a magnetic metal. In our test it gave a stable ferromagnet (hcp Co) a mode of about 250i cm⁻¹ in two codes, where PBEsol has a real one at 266 cm⁻¹.", "The sums over the modes don't count as values, since they need every mode to be real. With every imaginary mode, which is 1.7% of all, taken as a real one of the same size, the sums over the zone give a mean frequency of 270 cm⁻¹, a zero-point energy of 50.3 meV per atom, and at 298 K an entropy of 27.2 and a heat capacity of 21.0 J/(K·mol of atoms). The lowest gap in the spectrum runs from 193 to 217 cm⁻¹.", "It's calculated as a metal, without LO–TO splitting, so if the real crystal has a gap, the top of each band of modes may be too low.", "The forces are those of its calculated ferromagnetic order at 0 K.", "The remaining notes are on the crystal's structure and ground state.", "Spin–orbit coupling takes the ground state's density of states at the Fermi level from 0.46 to 0.23 per eV per atom.", "By the formula's charges, its Pt has four 5d electrons, and in an octahedron spin–orbit coupling usually leaves such an ion with no moment (J = 0). So the real crystal may well have no moments on Pt, and no order of them. In our tests K₂OsBr₆ and Ba₂YIrO₆ kept their moments even with the coupling, though both are really non-magnetic (Warzanowski et al., doi:10.1103/PhysRevB.108.125120, 2023; and Hammerath et al., arXiv:1707.06027, 2017)."]}, "run_times": {"this_property": ["Our DFT code, r²SCAN single point, 146 runs (spin-polarised): from 35 s (20 atoms, 192 k-points) to 5.0 min (40 atoms, 96 k-points) on 16 vCPUs, summing to 5.6 h.", "phonopy, phonon spectrum and thermal properties from given force constants (20 atoms): 2 s on 4 vCPUs (AMD EPYC).", "phonopy, phonon density of states from given force constants (20 atoms): 1 s on 4 vCPUs (AMD EPYC).", "phonopy, phonon dispersion from given force constants (20 atoms): 1 s on 4 vCPUs (AMD EPYC).", "Together these used 89 vCPU-hours."]}}